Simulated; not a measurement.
{"series": "A free film of antipolar orthorhombic (Pbca) Hf0.5Zr0.5O2 with (201) faces, 8 layers of cations thick, at its crystal's own lattice, with n × (H2O taken up) on each face of the cell", "what_changes": "the number n", "about": "These values are gathered from the members' own records, and the series may have further members that aren't given here. A pair of members is compared in the methods that have both. The methods disagree on it if two put it in opposite orders, each by more than any stated margin, and it's otherwise too close to tell if one is within that margin. Signs are counted likewise. A percentage is null where the mean size is within the margin. Agreement between methods doesn't show that they're right.", "quantities": [{"quantity": "the mean surface energy of its two faces, against free H2O at 0 K, in J/m²", "methods_and_checks": ["Single points, in VASP unless another code is named, on r²SCAN+rVV10 structures that the learned potential PET-MAD searched, at 0 K with static nuclei. One-shot HSE06 is HSE06's energy and levels on r²SCAN+rVV10's orbitals, without self-consistency. r²SCAN+rVV10's adsorption energies of water, with no vibrations, against 10 heats measured on oxides' powders: 39% off on average (our mark is 25%), and 10 are too large in size; the changes between them are 59% off (mark 50%), and 26 of 33 go the right way. This missed our marks. r²SCAN+rVV10's adsorption energies of water and ammonia, with no vibrations, against 6 from thermal desorption off single faces of TiO2 and MgO: 24% off on average (our mark is 25%), and 5 are too large in size; the changes between them are 40% off (mark 50%), and 6 of 6 go the right way. This met our marks. r²SCAN+rVV10's surface energies with water, against 7 measured on powders: 62% off on average (our mark is 25%), and 0 are too large in size; the changes between them are 92% off (mark 50%), and 13 of 17 go the right way. This missed our marks. A search with twice the effort, from another seed, found a lower form, by over 0.02 J/m², in 3 of 34 films with an ending or moved ions that keep their phase. The largest gain was 0.09 J/m², or 8% of their mean surface energy. The records give the forms so found, but a film with no such start may have missed as much."], "members": [{"member": "n = 3", "r²SCAN+rVV10": 0.678, "r²SCAN": 0.507, "PBEsol": 0.452, "LDA": 0.457, "one-shot HSE06": 0.46}, {"member": "n = 6", "note": "Some of its molecules are on no cation, and its levels depend on how those are turned, so they aren't compared.", "r²SCAN+rVV10": -0.059, "r²SCAN": -0.131, "PBEsol": -0.194, "LDA": -0.44, "one-shot HSE06": -0.056}], "agreement": {"margin": 0.02, "all methods": {"on_each_member's_sign": {"agree": 2, "disagree": 0}, "on_each_pair's_order": {"agree": 1, "disagree": 0}}, "r²SCAN against r²SCAN+rVV10": {"on_each_member's_sign": {"agree": 2, "disagree": 0}, "on_each_pair's_order": {"agree": 1, "disagree": 0}, "mean_difference": -0.122, "mean_absolute_difference_as_percent_of_the_mean_size": 33.0, "mean_absolute_difference_in_changes_between_members_as_percent_of_their_mean_size": 13.4}, "PBEsol against r²SCAN+rVV10": {"on_each_member's_sign": {"agree": 2, "disagree": 0}, "on_each_pair's_order": {"agree": 1, "disagree": 0}, "mean_difference": -0.181, "mean_absolute_difference_as_percent_of_the_mean_size": 49.0, "mean_absolute_difference_in_changes_between_members_as_percent_of_their_mean_size": 12.3}, "LDA against r²SCAN+rVV10": {"on_each_member's_sign": {"agree": 2, "disagree": 0}, "on_each_pair's_order": {"agree": 1, "disagree": 0}, "mean_difference": -0.301, "mean_absolute_difference_as_percent_of_the_mean_size": 81.7, "mean_absolute_difference_in_changes_between_members_as_percent_of_their_mean_size": 21.7}, "one-shot HSE06 against r²SCAN+rVV10": {"on_each_member's_sign": {"agree": 2, "disagree": 0}, "on_each_pair's_order": {"agree": 1, "disagree": 0}, "mean_difference": -0.108, "mean_absolute_difference_as_percent_of_the_mean_size": 30.0, "mean_absolute_difference_in_changes_between_members_as_percent_of_their_mean_size": 30.0}}}, {"quantity": "the film's energy over the compound's usual crystal, against free H2O at 0 K, in meV per cation", "methods_and_checks": ["Single points, in VASP unless another code is named, on r²SCAN+rVV10 structures that the learned potential PET-MAD searched, at 0 K with static nuclei. One-shot HSE06 is HSE06's energy and levels on r²SCAN+rVV10's orbitals, without self-consistency. r²SCAN+rVV10's adsorption energies of water, with no vibrations, against 10 heats measured on oxides' powders: 39% off on average (our mark is 25%), and 10 are too large in size; the changes between them are 59% off (mark 50%), and 26 of 33 go the right way. This missed our marks. r²SCAN+rVV10's adsorption energies of water and ammonia, with no vibrations, against 6 from thermal desorption off single faces of TiO2 and MgO: 24% off on average (our mark is 25%), and 5 are too large in size; the changes between them are 40% off (mark 50%), and 6 of 6 go the right way. This met our marks. r²SCAN+rVV10's surface energies with water, against 7 measured on powders: 62% off on average (our mark is 25%), and 0 are too large in size; the changes between them are 92% off (mark 50%), and 13 of 17 go the right way. This missed our marks. A search with twice the effort, from another seed, found a lower form, by over 0.02 J/m², in 3 of 34 films with an ending or moved ions that keep their phase. The largest gain was 0.09 J/m², or 8% of their mean surface energy. The records give the forms so found, but a film with no such start may have missed as much."], "members": [{"member": "n = 3", "r²SCAN+rVV10": 219.1, "r²SCAN": 188.4, "PBEsol": 172.3, "LDA": 159.8, "one-shot HSE06": 188.6}, {"member": "n = 6", "note": "Some of its molecules are on no cation, and its levels depend on how those are turned, so they aren't compared.", "r²SCAN+rVV10": 4.4, "r²SCAN": 2.8, "PBEsol": -15.5, "LDA": -101.2, "one-shot HSE06": 38.6}], "agreement": {"margin": 3.0, "all methods": {"on_each_member's_sign": {"agree": 1, "disagree": 1}, "on_each_pair's_order": {"agree": 1, "disagree": 0}}, "r²SCAN against r²SCAN+rVV10": {"on_each_member's_sign": {"agree": 1, "disagree": 0, "too_close_to_tell": 1}, "on_each_pair's_order": {"agree": 1, "disagree": 0}, "mean_difference": -16.1, "mean_absolute_difference_as_percent_of_the_mean_size": 14.5, "mean_absolute_difference_in_changes_between_members_as_percent_of_their_mean_size": 13.6}, "PBEsol against r²SCAN+rVV10": {"on_each_member's_sign": {"agree": 1, "disagree": 1}, "on_each_pair's_order": {"agree": 1, "disagree": 0}, "mean_difference": -33.3, "mean_absolute_difference_as_percent_of_the_mean_size": 29.8, "mean_absolute_difference_in_changes_between_members_as_percent_of_their_mean_size": 12.5}, "LDA against r²SCAN+rVV10": {"on_each_member's_sign": {"agree": 1, "disagree": 1}, "on_each_pair's_order": {"agree": 1, "disagree": 0}, "mean_difference": -82.4, "mean_absolute_difference_as_percent_of_the_mean_size": 73.8, "mean_absolute_difference_in_changes_between_members_as_percent_of_their_mean_size": 21.6}, "one-shot HSE06 against r²SCAN+rVV10": {"on_each_member's_sign": {"agree": 2, "disagree": 0}, "on_each_pair's_order": {"agree": 1, "disagree": 0}, "mean_difference": 1.85, "mean_absolute_difference_as_percent_of_the_mean_size": 28.9, "mean_absolute_difference_in_changes_between_members_as_percent_of_their_mean_size": 30.1}}}, {"quantity": "the energy of the change from the bare film, against free H2O at 0 K, in eV for each (H2O taken up)", "methods_and_checks": ["Single points, in VASP unless another code is named, on r²SCAN+rVV10 structures that the learned potential PET-MAD searched, at 0 K with static nuclei. One-shot HSE06 is HSE06's energy and levels on r²SCAN+rVV10's orbitals, without self-consistency. r²SCAN+rVV10's adsorption energies of water, with no vibrations, against 10 heats measured on oxides' powders: 39% off on average (our mark is 25%), and 10 are too large in size; the changes between them are 59% off (mark 50%), and 26 of 33 go the right way. This missed our marks. r²SCAN+rVV10's adsorption energies of water and ammonia, with no vibrations, against 6 from thermal desorption off single faces of TiO2 and MgO: 24% off on average (our mark is 25%), and 5 are too large in size; the changes between them are 40% off (mark 50%), and 6 of 6 go the right way. This met our marks. r²SCAN+rVV10's surface energies with water, against 7 measured on powders: 62% off on average (our mark is 25%), and 0 are too large in size; the changes between them are 92% off (mark 50%), and 13 of 17 go the right way. This missed our marks. A search with twice the effort, from another seed, found a lower form, by over 0.02 J/m², in 3 of 34 films with an ending or moved ions that keep their phase. The largest gain was 0.09 J/m², or 8% of their mean surface energy. The records give the forms so found, but a film with no such start may have missed as much."], "members": [{"member": "n = 3", "r²SCAN+rVV10": -1.861, "r²SCAN": -1.746, "PBEsol": -1.671, "LDA": -2.04, "one-shot HSE06": -1.645}, {"member": "n = 6", "note": "Some of its molecules are on no cation, and its levels depend on how those are turned, so they aren't compared.", "r²SCAN+rVV10": -1.503, "r²SCAN": -1.368, "PBEsol": -1.336, "LDA": -1.716, "one-shot HSE06": -1.223}], "agreement": {"margin": 0.03, "all methods": {"on_each_member's_sign": {"agree": 2, "disagree": 0}, "on_each_pair's_order": {"agree": 1, "disagree": 0}}, "r²SCAN against r²SCAN+rVV10": {"on_each_member's_sign": {"agree": 2, "disagree": 0}, "on_each_pair's_order": {"agree": 1, "disagree": 0}, "mean_difference": 0.125, "mean_absolute_difference_as_percent_of_the_mean_size": 7.4, "mean_absolute_difference_in_changes_between_members_as_percent_of_their_mean_size": 5.6}, "PBEsol against r²SCAN+rVV10": {"on_each_member's_sign": {"agree": 2, "disagree": 0}, "on_each_pair's_order": {"agree": 1, "disagree": 0}, "mean_difference": 0.178, "mean_absolute_difference_as_percent_of_the_mean_size": 10.6, "mean_absolute_difference_in_changes_between_members_as_percent_of_their_mean_size": 6.4}, "LDA against r²SCAN+rVV10": {"on_each_member's_sign": {"agree": 2, "disagree": 0}, "on_each_pair's_order": {"agree": 1, "disagree": 0}, "mean_difference": -0.196, "mean_absolute_difference_as_percent_of_the_mean_size": 11.7, "mean_absolute_difference_in_changes_between_members_as_percent_of_their_mean_size": 9.5}, "one-shot HSE06 against r²SCAN+rVV10": {"on_each_member's_sign": {"agree": 2, "disagree": 0}, "on_each_pair's_order": {"agree": 1, "disagree": 0}, "mean_difference": 0.248, "mean_absolute_difference_as_percent_of_the_mean_size": 14.7, "mean_absolute_difference_in_changes_between_members_as_percent_of_their_mean_size": 17.9}}}, {"quantity": "the mean surface stress, in N/m", "methods_and_checks": ["Single points, in VASP unless another code is named, on r²SCAN+rVV10 structures that the learned potential PET-MAD searched, at 0 K with static nuclei. One-shot HSE06 is HSE06's energy and levels on r²SCAN+rVV10's orbitals, without self-consistency. It hasn't been checked against measurements. A search with twice the effort, from another seed, found a lower form, by over 0.02 J/m², in 3 of 34 films with an ending or moved ions that keep their phase. The largest gain was 0.09 J/m², or 8% of their mean surface energy. The records give the forms so found, but a film with no such start may have missed as much."], "members": [{"member": "n = 3", "r²SCAN+rVV10": 0.14}, {"member": "n = 6", "note": "Some of its molecules are on no cation, and its levels depend on how those are turned, so they aren't compared.", "r²SCAN+rVV10": -0.03}]}]}